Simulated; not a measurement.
{"formula": "AlVTe2O8", "space_group": "P2_1/c", "property": "band gap", "method": {"name": "HSE06, without phonons or spin–orbit coupling, but for the values that name the coupling", "program": "dft", "known_error": "In our tests on 25 oxides of early transition metals to which it gave 2 to 4 eV, HSE06 missed the measured gap, mostly an edge of absorption, by 0.4 eV on average, and was usually too wide."}, "notes": ["HSE06's band edges were sought on its k-mesh, at points where the ground state's bands lie at or near their edges, and where its own levels pointed to a narrower gap. So a place that symmetry doesn't fix is usually taken from those bands, and is only rough.", "The change that spin–orbit coupling makes to the gap is from HSE06 made self-consistent with it.", "Coordinates of k are in the reciprocal axes of the conventional cell."], "values": {"band_gap_eV": 3.94, "gap_type": "direct", "valence_top_at": "near k = (0.47, 0, −0.58)", "conduction_bottom_at": "near k = (0.47, 0, −0.58)", "least_direct_gap_eV": 3.94, "band_gap_with_spin_orbit_eV": 3.93, "least_direct_gap_with_spin_orbit_eV": 3.93}, "measured": ["Measured: band gap 2.9 eV (UV-vis diffuse reflectance)."], "structure": {"cell": {"a": 7.846, "b": 4.8, "c": 17.574, "beta": 113.23}, "sites": [["Al", "4e", 0.011, 0.2498, 0.1758], ["V", "4e", 0.2766, 0.2272, 0.4288], ["Te", "4e", 0.205, 0.6723, 0.0675], ["Te", "4e", 0.3339, 0.7373, 0.7796], ["O", "4e", 0.0332, 0.0798, 0.5796], ["O", "4e", 0.0989, 0.0449, 0.9008], ["O", "4e", 0.0991, 0.5689, 0.2501], ["O", "4e", 0.2226, 0.5675, 0.8624], ["O", "4e", 0.2342, 0.0769, 0.2148], ["O", "4e", 0.3335, 0.1094, 0.5336], ["O", "4e", 0.3738, 0.6116, 0.1795], ["O", "4e", 0.4522, 0.1234, 0.9196]], "relaxed_in": "r²SCAN+rVV10", "starting_structure": "a measured one from the Crystallography Open Database"}, "ground_state": {"method": "r²SCAN+rVV10", "program": "dft", "energy_above_hull_meV_per_atom": 1, "band_gap_eV": 2.94, "band_gap_with_spin_orbit_eV": 2.93, "magnetic_order": "none"}, "notes_on_the_results": {"notes": ["The valence bands are as high at a point near k = (0, 0.29, 0), to within 0.01 eV.", "The conduction bands are as low at the zone-boundary point k = (0.5, 0, 0), to within 0.01 eV."]}, "run_times": {"this_property": ["HSE06 single point with band energies (48 atoms, 18 k-points, bands at 9 k-points): 70 s on 32 vCPUs (AMD EPYC).", "HSE06 single point with band energies (48 atoms, 8 k-points, bands at 3 k-points): 58 s on 16 vCPUs (AMD EPYC).", "HSE06+SOC single point with band energies (48 atoms, 8 k-points, bands at 3 k-points): 6.5 min on 32 vCPUs (Intel Xeon).", "Together these used 4.4 vCPU-hours."]}}